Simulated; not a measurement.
{"formula": "HfAu2", "space_group": "I4/mmm", "property": "magnetic ordering temperature, exchange couplings and magnons", "method": {"name": "r²SCAN linear response, with a classical Monte Carlo", "program": "The DFT code and UppASD 6.0.2"}, "notes": ["The spins are turned slightly, with all the electrons free to relax, and the energy is mapped on E = −Σ J e·e over pairs of unit vectors, so a positive J favours parallel spins.", "The model leaves out anisotropy, which can hold a collinear order against a small gain.", "The Curie–Weiss temperature is much rougher than an ordering temperature, and can have the wrong sign where couplings compete.", "A coupling's neighbours are the number of such pairs that an atom of its first site has, on average.", "The values leave out spin–orbit coupling."], "caution": "Some of these results are doubtful; see the notes after them.", "structure": {"cell": {"a": 3.553, "c": 8.722}, "sites": [["Hf", "2a", 0, 0, 0], ["Au", "4e", 0, 0, 0.3325]], "relaxed_in": "r²SCAN", "starting_structure": "a calculated one from the Materials Project"}, "values": {"curie_temperature_K": null, "mean_field_temperature_K": null, "curie_weiss_temperature_K": 34, "model_keeps_the_order": false, "magnon_bandwidth_meV": null, "mean_spins_with_what_they_induce_μB": {"Hf": 0.17}, "chief_couplings": [{"pair": "Hf–Hf", "distance_Å": 3.55, "neighbours": 4, "J_meV": 1.59}, {"pair": "Hf–Hf", "distance_Å": 5.03, "neighbours": 8, "J_meV": -0.26}, {"pair": "Hf–Hf", "distance_Å": 5.03, "neighbours": 4, "J_meV": 0.2}, {"pair": "Hf–Hf", "distance_Å": 7.11, "neighbours": 4, "J_meV": 0.28}, {"pair": "Hf–Hf", "distance_Å": 7.11, "neighbours": 16, "J_meV": 0.01}, {"pair": "Hf–Hf", "distance_Å": 7.94, "neighbours": 8, "J_meV": 0.1}, {"pair": "Hf–Hf", "distance_Å": 8.71, "neighbours": 8, "J_meV": 0.08}, {"pair": "Hf–Hf", "distance_Å": 8.72, "neighbours": 2, "J_meV": -0.11}, {"pair": "Hf–Hf", "distance_Å": 10.06, "neighbours": 28, "J_meV": {"from": 0.0, "to": 0.04}}]}, "ground_state": {"method": "r²SCAN", "program": "dft", "energy_above_hull_meV_per_atom": 0, "magnetic_order": "ferromagnetic", "kind_of_order_is_decided_in_this_method": false}, "notes_on_the_results": {"notes": ["No d or f shell in it has a moment of over 0.25 μB, so the model takes the atoms with the largest moments for its spins. Such moments needn't act as rigid spins, so its temperatures may be far off.", "In this calculation it is a metal.", "All of one atom's couplings add up to: Hf +8.67 meV. The model fades them out between 12 and 24 Å, and each sum is of the faded ones, though the chief couplings are given whole.", "Cooled in UppASD, the model ends in a spiral with a period of about 17 Å, 0.80 meV per spin below this order. That gain is 15.5% of the cooled state's energy. In that state the Hf–Hf pairs at 5.03 Å that are parallel in this order have a mean cosine of +0.33, and the Hf–Hf pairs at 7.11 Å that are parallel in this order have a mean cosine of +0.20.", "In a classical Monte Carlo (UppASD) the cooled state orders at 30 K, against 40 K in mean field. Since that state isn't the collinear order that was calculated, neither of its temperatures is given as a value. Couplings from small turns may not hold so far from the calculated order, so they suggest only that turning some spins would lower it. Moments this small change their size as they turn, which the model leaves out, so the temperatures may be wrong by a factor of two or more.", "The response is on a k-mesh of 1,728 points, with a smearing of 0.1 eV.", "A metal's distant couplings converge slowly. In our test on 142 metals of up to 16 atoms, by the force theorem, a k-mesh 1.5 times as fine, with the couplings faded out by 36 Å, changed the mean-field temperature by a median 1%. It changed those stiffnesses and magnon speeds that we would give as values by a median 3%, and one in ten by over 14%, and it reversed the order's stability against small turns in 9 of the metals.", "The remaining notes are on the crystal's structure and ground state.", "The magnetic order is undecided, since the lowest states are too close to rank with confidence. DFT often gives a metal weak moments that the real one lacks, so this one's may not be real."]}, "run_times": {"this_property": ["r²SCAN single point (3 atoms, 243 k-points, spin-polarised, light settings): 7 s on 4 vCPUs (Intel Xeon).", "r²SCAN single point with exchange couplings (3 atoms, 1,728 k-points, spin-polarised): 8.5 min on 4 vCPUs (Intel Xeon).", "UppASD, classical Heisenberg Monte Carlo temperature scan with the model's ground state (1 spin and 522 couplings per cell, supercells of some thousands of spins): 6.9 min on 2 vCPUs (Intel Xeon).", "Together these used 48 vCPU-minutes."]}}